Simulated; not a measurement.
{"formula": "Sr2CuF6", "space_group": "Pba2", "property": "phonon spectrum", "method": {"name": "harmonic phonons by finite displacements in r²SCAN", "program": "Our DFT code for the forces and phonopy 4.13 for the interpolation, with our own scripts for the force constants and sums", "known_error": "In our tests of r²SCAN, 11 of 136 crystals with a measured structure had an imaginary mode, and in 7 crystals whose lowest mode was at 20i to 73i cm⁻¹, VASP's lay within 9 cm⁻¹ of it."}, "notes": ["The force constants are from frozen waves at 8 distinct wavevectors, on a superlattice that is at least 11 Å across.", "The LO–TO splitting is from Born charges and ε∞ found by perturbation theory in our DFT code with PBEsol+U, on the crystal as relaxed in PBEsol+U, with a U of 7 eV on Cu, so the longitudinal modes and the highest frequency are less sure than the rest.", "The optical frequencies at Γ are without the shift of the longitudinal modes.", "The zone's boundary is listed only where a wave doubles the cell.", "The dispersion's lines are in the reciprocal axes of the conventional cell, and run from Γ up to the wave that doubles the primitive cell. A point with * is interpolated, which is least sure for the lowest branches, and can make a real mode imaginary. At ζ = 0 the longitudinal modes have their shift for that direction. Only the lowest and the highest modes are listed, and … stands for the rest.", "A negative frequency is an imaginary one.", "Wavevectors q are in the reciprocal axes of the conventional cell.", "The remaining notes are on the crystal's structure and ground state.", "r²SCAN can choose the wrong magnetic order, or give one to a crystal that really has none."], "caution": "Some of these results are doubtful; see the notes after them.", "structure": {"cell": {"a": 5.654, "b": 5.812, "c": 16.415}, "sites": [["Sr", "2a", 0, 0, 0], ["Sr", "2a", 0, 0, 0.3224], ["Sr", "2b", 0, 0.5, 0.4985], ["Sr", "2b", 0, 0.5, 0.8239], ["Cu", "2a", 0, 0, 0.6612], ["Cu", "2b", 0, 0.5, 0.1612], ["F", "4c", 0.1506, 0.187, 0.5812], ["F", "4c", 0.1512, 0.8135, 0.7413], ["F", "4c", 0.1651, 0.3324, 0.2416], ["F", "4c", 0.1656, 0.3327, 0.0808], ["F", "4c", 0.2426, 0.7485, 0.4105], ["F", "4c", 0.2489, 0.2444, 0.9119]], "relaxed_in": "r²SCAN", "starting_structure": "a calculated one from the Alexandria database"}, "values": {"has_imaginary_modes": true, "most_imaginary_frequency_cm-1": -113, "most_imaginary_at": "q = (0, 0, 1/2)", "highest_frequency_cm-1": 554, "optical_frequencies_at_gamma_cm-1": [-113, -50, 28, 43, 45, 54, 55, 60, 73, 82, 87, 96, 96, 103, 104, 106, 109, 113, 115, 120, 122, 126, 128, 133, 133, 135, 135, 136, 137, 138, 147, 158, 163, 164, 171, 175, 179, 180, 181, 183, 184, 185, 190, 194, 195, 200, 200, 208, 208, 209, 211, 214, 223, 223, 224, 225, 229, 231, 232, 232, 235, 236, 239, 243, 246, 248, 249, 251, 252, 256, 261, 263, 264, 265, 265, 268, 269, 280, 282, 292, 296, 299, 311, 314, 337, 341, 344, 348, 366, 367, 379, 383, 400, 400, 405, 410, 451, 481, 487, 488, 489, 493, 493, 496, 541], "highest_longitudinal_frequency_at_gamma_cm-1": 554, "frequencies_at_zone_boundary_cm-1": {"q = (0, 0, 1/2)": [-113, -50, 16, 26, 26, 38, 40, 46, 49, 53, 56, 73, 75, 78, 90, 92, 99, 106, 107, 112, 115, 117, 123, 124, 127, 132, 134, 136, 137, 137, 137, 140, 140, 146, 154, 157, 168, 177, 178, 180, 181, 181, 182, 183, 189, 190, 195, 195, 200, 201, 208, 209, 209, 212, 217, 223, 223, 226, 228, 230, 231, 231, 233, 235, 237, 239, 239, 246, 248, 250, 251, 251, 258, 262, 262, 264, 265, 266, 268, 269, 280, 282, 292, 299, 311, 314, 337, 341, 344, 348, 366, 367, 379, 382, 383, 400, 400, 405, 410, 481, 485, 487, 488, 489, 493, 493, 496, 554], "q = (1/2, 1/2, 0)": [-69, -69, 45, 45, 64, 64, 74, 74, 84, 84, 86, 86, 87, 87, 89, 89, 91, 91, 98, 98, 103, 103, 107, 107, 109, 109, 123, 123, 129, 129, 130, 130, 166, 166, 168, 168, 175, 175, 182, 182, 189, 189, 191, 191, 222, 222, 223, 223, 224, 224, 231, 231, 232, 232, 234, 234, 234, 234, 238, 238, 239, 239, 241, 241, 245, 245, 249, 249, 249, 249, 255, 255, 259, 259, 268, 268, 272, 272, 275, 275, 276, 276, 288, 288, 299, 299, 300, 300, 308, 308, 316, 316, 370, 370, 389, 389, 424, 424, 430, 430, 484, 484, 489, 489, 492, 492, 501, 501], "q = (1/2, 1/2, 1/2)": [-69, -69, 45, 45, 64, 64, 73, 73, 84, 84, 86, 86, 87, 87, 89, 89, 90, 90, 97, 97, 101, 101, 113, 113, 113, 113, 123, 123, 125, 125, 128, 128, 167, 167, 168, 168, 174, 174, 183, 183, 190, 190, 192, 192, 221, 221, 223, 223, 225, 225, 230, 230, 232, 232, 233, 233, 234, 234, 237, 237, 238, 238, 243, 243, 243, 243, 251, 251, 252, 252, 255, 255, 257, 257, 269, 269, 271, 271, 275, 275, 276, 276, 288, 288, 301, 301, 301, 301, 308, 308, 315, 315, 370, 370, 389, 389, 424, 424, 430, 430, 484, 484, 489, 489, 492, 492, 501, 501], "q = (0, 1/2, 0)": [-56, -56, 59, 59, 64, 64, 68, 68, 79, 79, 81, 81, 84, 84, 96, 96, 100, 100, 103, 103, 112, 112, 117, 117, 124, 124, 135, 135, 140, 140, 142, 142, 151, 151, 155, 155, 159, 159, 162, 162, 164, 164, 176, 176, 197, 197, 206, 206, 208, 208, 214, 214, 219, 219, 223, 223, 228, 228, 232, 232, 235, 235, 236, 236, 241, 241, 244, 244, 250, 250, 251, 251, 254, 254, 260, 260, 267, 267, 282, 282, 286, 286, 295, 295, 313, 313, 325, 325, 326, 326, 340, 340, 372, 372, 381, 381, 432, 432, 434, 434, 486, 486, 492, 492, 493, 493, 507, 507], "q = (0, 1/2, 1/2)": [-56, -56, 58, 58, 61, 61, 70, 70, 77, 77, 82, 82, 84, 84, 96, 96, 99, 99, 108, 108, 110, 110, 112, 112, 128, 128, 132, 132, 140, 140, 145, 145, 149, 149, 154, 154, 160, 160, 161, 161, 166, 166, 176, 176, 198, 198, 205, 205, 209, 209, 214, 214, 220, 220, 223, 223, 230, 230, 232, 232, 235, 235, 237, 237, 240, 240, 243, 243, 250, 250, 252, 252, 252, 252, 263, 263, 266, 266, 283, 283, 287, 287, 291, 291, 318, 318, 324, 324, 326, 326, 339, 339, 372, 372, 381, 381, 432, 432, 433, 433, 486, 486, 491, 491, 494, 494, 507, 507], "q = (1/2, 0, 1/2)": [-36, -36, 59, 59, 67, 67, 70, 70, 79, 79, 80, 80, 91, 91, 93, 93, 103, 103, 104, 104, 110, 110, 117, 117, 135, 135, 135, 135, 143, 143, 147, 147, 154, 154, 156, 156, 159, 159, 163, 163, 170, 170, 191, 191, 200, 200, 208, 208, 215, 215, 222, 222, 223, 223, 225, 225, 232, 232, 234, 234, 234, 234, 237, 237, 240, 240, 245, 245, 246, 246, 252, 252, 258, 258, 263, 263, 266, 266, 282, 282, 285, 285, 289, 289, 311, 311, 315, 315, 334, 334, 341, 341, 381, 381, 393, 393, 411, 411, 418, 418, 486, 486, 488, 488, 492, 492, 506, 506], "q = (1/2, 0, 0)": [-35, -35, 55, 55, 65, 65, 75, 75, 79, 79, 84, 84, 86, 86, 92, 92, 104, 104, 107, 107, 110, 110, 114, 114, 130, 130, 137, 137, 145, 145, 150, 150, 151, 151, 154, 154, 160, 160, 163, 163, 171, 171, 189, 189, 203, 203, 207, 207, 214, 214, 222, 222, 223, 223, 226, 226, 233, 233, 233, 233, 236, 236, 237, 237, 239, 239, 243, 243, 248, 248, 251, 251, 257, 257, 262, 262, 268, 268, 279, 279, 285, 285, 294, 294, 310, 310, 314, 314, 330, 330, 346, 346, 380, 380, 393, 393, 411, 411, 418, 418, 486, 486, 488, 488, 492, 492, 506, 506]}, "dispersion_cm-1": {"(ζ, 0, 0)": {"ζ = 0": [-89, -49, 0, 0, 0, 27, 43, 45, 54, 55, 60, 73, 87, 89, 96, 96, 103, "…", 493, 493, 496, 505, 541], "ζ = 1/4*": [-64, -42, 35, 37, 55, 59, 63, 63, 65, 66, 68, 79, 88, 89, 93, "…", 489, 491, 498, 509, 519], "ζ = 1/2": [-35, -35, 55, 55, 65, 65, 75, 75, 79, 79, 83, 83, 86, 86, 92, 92, 105, 105, 107, 107, 110, 110, 114, 114, 130, 130, 137, 137, 145, 145, "…", 418, 418, 486, 486, 488, 488, 492, 492, 506, 506]}, "(0, ζ, 0)": {"ζ = 0": [-113, -49, 0, 0, 0, 27, 43, 45, 54, 55, 60, 73, 82, 95, 96, 98, 103, "…", 493, 493, 496, 510, 541], "ζ = 1/4*": [-99, -36, 36, 46, 49, 53, 60, 62, 62, 65, 68, 69, 85, 91, 98, "…", 490, 494, 499, 511, 520], "ζ = 1/2": [-56, -56, 59, 59, 64, 64, 68, 68, 79, 79, 81, 81, 84, 84, 96, 96, 100, 100, 103, 103, 112, 112, 117, 117, 124, 124, 135, 135, 140, 140, "…", 434, 434, 486, 486, 492, 492, 493, 493, 507, 507]}, "(0, 0, ζ)": {"ζ = 0": [-113, -49, 0, 0, 0, 27, 43, 45, 54, 55, 60, 73, 82, 87, 96, 96, 103, "…", 489, 493, 493, 496, 554], "ζ = 1/4*": [-113, -50, 10, 16, 27, 28, 42, 43, 48, 51, 67, 75, 80, 81, 89, "…", 489, 493, 493, 496, 554], "ζ = 11/24*": [-113, -50, 16, 25, 26, 38, 40, 46, 49, 50, 59, 72, 75, 79, 90, "…", 489, 493, 493, 496, 554], "ζ = 1/2": [-113, -50, 16, 26, 26, 38, 40, 46, 49, 53, 56, 73, 75, 78, 90, "…", 489, 493, 493, 496, 554]}}, "density_of_states": {"bin_width_cm-1": 40, "percent_of_modes": [0, 7, 13, 10, 10, 18, 14, 8, 4, 4, 3, 0, 7, 0], "percent_imaginary": 1.9}, "mean_frequency_cm-1": null, "zero_point_energy_meV_per_atom": null, "vibrational_entropy_J_per_K_mol_atoms": null, "isochoric_heat_capacity_J_per_K_mol_atoms": null}, "ground_state": {"method": "r²SCAN", "program": "our DFT code", "energy_above_hull_meV_per_atom": 40, "magnetic_order": "ferromagnetic", "kind_of_order_is_decided_in_this_method": false}, "notes_on_the_results": {"notes": ["There are imaginary modes at 8 of the 8 wavevectors that were calculated. The lowest calculated mode is 113i cm⁻¹ at q = (0, 0, 1/2). It has 56% of its kinetic energy on F and 40% on Cu. So the crystal would distort at 0 K, unless zero-point motion prevents it. Heat can make such a structure stable, which harmonic phonons can't show.", "The sums over the modes don't count as values, since they need every mode to be real. With every imaginary mode, which is 1.9% of all, taken as a real one of the same size, the sums over the zone give a mean frequency of 227 cm⁻¹, a zero-point energy of 42.3 meV per atom, and at 298 K an entropy of 28.1 and a heat capacity of 22.2 J/(K·mol of atoms).", "The forces are those of its calculated ferromagnetic order at 0 K.", "The remaining notes are on the crystal's structure and ground state.", "The crystal's relaxation began in space group P-4b2 with 36 atoms in the primitive cell, and didn't keep that symmetry.", "Another structure of this formula, a measured one (COD 1534087) in space group Cmce, lies 38 meV per atom below the crystal.", "The magnetic order is undecided, since the lowest states are too close to rank with confidence.", "Without a U, the gap in r²SCAN of a compound with moments on an open d shell can be several times too narrow."]}, "run_times": {"this_property": ["Our DFT code, r²SCAN single point, 253 runs (spin-polarised): from 42 s (36 atoms, 64 k-points) to 7.2 min (72 atoms, 32 k-points) on 16 vCPUs, summing to 14 h.", "Our DFT code, PBEsol+U single point, 3 runs (spin-polarised): from 52 s (72 atoms, 18 k-points) to 1.9 min (36 atoms, 80 k-points) on 16 vCPUs (Intel Xeon), summing to 3.9 min.", "Our DFT code, PBEsol+U search for the lowest filling of the orbitals (72 atoms, 9 k-points, spin-polarised, light settings): 12 min on 16 vCPUs (Intel Xeon).", "Our DFT code, PBEsol+U relaxation, 2 runs (72 atoms, spin-polarised): 1.8 min (18 k-points, 7 steps) and 5.4 min (40 k-points, 2 steps) on 16 vCPUs (Intel Xeon).", "Our DFT code, PBEsol+U single point with band energies, 2 runs (36 atoms, 80 k-points, spin-polarised): 66 s (bands at 9 k-points) and 1.9 min (bands at 48 k-points) on 16 vCPUs (Intel Xeon).", "Our DFT code, PBEsol+U DFPT permittivity and Born charges with their ground state (36 atoms, 18 k-points, further k-points of its own for the field's response, spin-polarised): 2.5 min on 16 vCPUs (Intel Xeon).", "phonopy, phonon spectrum and thermal properties from given force constants (36 atoms): 7 s on 4 vCPUs (AMD EPYC).", "phonopy, phonon density of states from given force constants (36 atoms): 3 s on 4 vCPUs (AMD EPYC).", "phonopy, phonon dispersion from given force constants (36 atoms): 2 s on 4 vCPUs (AMD EPYC).", "Together these used 238 vCPU-hours."]}}